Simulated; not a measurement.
{"formula": "TiW3", "space_group": "P4/mmm", "property": "surface energy and work function", "of": {"face": "(1 1 0)", "terminations": ["half a plane of W, with TiW at 1.58 Å beneath it as cut", "half a plane of W, with TiW at 1.58 Å beneath it as cut"]}, "method": {"name": "r²SCAN on a slab", "program": "dft", "known_error": "In our r²SCAN tests, work functions were 0.2 eV too low on average and up to 0.7 (37 faces of 16 crystals), and five elements' mean surface energies within 21% of measurement; compounds' are untested."}, "notes": ["The surface stress is rough: in our test on one face of a metal, it went from 0.8 to 1.9 N/m with the mesh and the thickness.", "The cut leaves half of one plane on each side, and a face that ends in a whole plane can have very different values.", "The cut breaks 35.1 W–W (2.74 to 3.17 Å) and 30.1 Ti–W (2.74 to 3.17 Å) bonds per nm², for the two new faces together.", "The slab's two sides end in the same planes, but their atoms may lie differently, so its energy and stress are their means, and any pair of numbers has one for each.", "The slab is bare and stoichiometric. A learned potential (PET-OMat) chose its cut and starting positions, from which r²SCAN relaxed it, with its middle held. A reconstruction may have been missed, and no other thickness was tried.", "The values leave out spin–orbit coupling."], "caution": "The crystal's structure or ground state is in some doubt; see the notes after the results.", "values": {"mean_surface_energy_J_per_m2": 3.51, "work_function_eV": [3.75, 4.14], "mean_tensile_surface_stress_averaged_over_directions_N_per_m": 2.1, "outer_atoms_move_out_from_slab_middle_A": [{"W": -0.21}, {"W": -0.04}]}, "structure": {"cell": {"a": 4.479, "c": 3.147}, "sites": [["Ti", "1a", 0, 0, 0], ["W", "1c", 0.5, 0.5, 0], ["W", "2e", 0, 0.5, 0.5]], "relaxed_in": "r²SCAN", "starting_structure": "a calculated one from the Alexandria database", "slab": {"atoms": 40, "thickness_A": 15.8, "surface_cell": {"a": 3.15, "b": 12.67, "gamma": 90.0}}}, "ground_state": {"method": "r²SCAN", "program": "dft", "energy_above_hull_meV_per_atom": 59, "magnetic_order": "none"}, "notes_on_the_results": {"notes": ["Another cut of this face gives 3.49 J/m², as the mean of its two sides.", "The remaining notes are on the crystal's structure and ground state.", "Another structure of this formula, one built by analogy with a form of TiMo₃, in space group Immm, lies 36 meV per atom below the crystal."]}, "run_times": {"this_property": ["The learned potential PET-OMat, first guess at the structure, which DFT may not use (4 atoms): 7 s on 4 vCPUs (Intel Xeon).", "The learned potential PET-OMat, screening and relaxations of candidate slabs, 4 runs (at most 112 atoms): from 19 s (1 face) to 93 s (13 faces) on 16 vCPUs (Intel Xeon), summing to 2.7 min.", "r²SCAN relaxation in a fixed cell, 4 runs (cell with vacuum): from 16 s (12 atoms, 108 k-points, 4 steps) to 3.0 min (40 atoms, 36 k-points, 11 steps) on 16 vCPUs (AMD EPYC), summing to 4.8 min.", "r²SCAN single point, 5 runs: from 20 s (8 atoms, 1,890 k-points) to 1.7 min (40 atoms, 90 k-points, cell with vacuum) on 16 vCPUs (AMD EPYC), summing to 3.5 min.", "r²SCAN single point, 3 runs (4 atoms): from 15 s (3,549 k-points) to 38 s (3,402 k-points) on 4 vCPUs (AMD EPYC), summing to 77 s.", "Together these used 3.0 vCPU-hours.", "These runs were for 4 cuts of its faces together."]}}